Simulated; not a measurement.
{"formula": "Au2SiS3", "space_group": "Cmc2_1", "property": "band gap under pressure", "method": {"name": "r²SCAN+rVV10, from cells of slightly less and more volume with the shape and atoms relaxed, at 0 K", "program": "dft", "known_error": "In our tests of r²SCAN on nine mostly stiff crystals without moments, the gap's dE/d ln V was on average 1.0 eV from the measured one and its dE/dP 7 meV per GPa, though a soft crystal's error per GPa can be many times that."}, "notes": ["Its molecules, chains or layers are only weakly bound to one another, so the modulus, and any slope per GPa, is rough.", "The slopes leave out spin–orbit coupling, which can change them.", "The remaining notes are on the crystal's structure and ground state.", "The gap in r²SCAN+rVV10 is typically 20 to 30% too narrow, by our tests.", "With spin–orbit coupling a gap in r²SCAN+rVV10 is usually too narrow, so it needn't be nearer the real one than the gap without."], "caution": "The crystal's structure or ground state is in some doubt; see the notes after the results.", "structure": {"cell": {"a": 11.635, "b": 7.799, "c": 5.9}, "sites": [["Au", "8b", 0.1338, 0.0064, 0], ["Si", "4a", 0, 0.3621, 0.3359], ["S", "4a", 0, 0.3838, 0.7034], ["S", "8b", 0.1561, 0.2297, 0.2591]], "relaxed_in": "r²SCAN+rVV10", "starting_structure": "a calculated one from the Alexandria database"}, "values": {"gap_slope_with_pressure_meV_per_GPa": -207, "gap_slope_with_log_volume_eV": 4.59, "least_direct_gap_slope_with_log_volume_eV": 3.13, "hydrostatic_bulk_modulus_GPa": 22.2}, "ground_state": {"method": "r²SCAN+rVV10", "program": "dft", "energy_above_hull_meV_per_atom": 67, "band_gap_eV": 1.32, "band_gap_with_spin_orbit_eV": 1.21, "magnetic_order": "none"}, "notes_on_the_results": {"notes": ["With 2% less and more volume (steps of 0.02 in ln V), and the shape and atoms relaxed, the pressure changes by +0.48 and −0.40 GPa, which is a bulk modulus of 22.2 GPa. Each 1% of volume changes a by 0.86%, b by 0.07% and c by 0.07%.", "The r²SCAN+rVV10 gap changes by −93 meV when squeezed and by +91 meV when stretched, so dE/d ln V is 4.59 eV and dE/dP is −207.0 meV per GPa.", "The least direct gap changes by −62 meV when squeezed and by +63 meV when stretched, so its dE/d ln V is 3.13 eV and its dE/dP is −141.1 meV per GPa.", "The remaining notes are on the crystal's structure and ground state.", "Another structure of this formula, one built by analogy with a form of Ag₂SiS₃, in space group Pnnm, lies 7 meV per atom below the crystal."]}, "run_times": {"this_property": ["r²SCAN+rVV10 relaxation in a fixed cell, 8 runs (12 atoms, 160 k-points): from 11 s (3 steps) to 24 s (5 steps) on 16 vCPUs (AMD EPYC), summing to 2.1 min.", "r²SCAN+rVV10 single point with band energies, 3 runs (12 atoms, 36 k-points, bands at 40 k-points): 18 to 19 s each on 4 vCPUs (AMD EPYC), summing to 56 s.", "Together these used 38 vCPU-minutes."]}}